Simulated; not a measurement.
{"formula": "NaLaPo2", "space_group": "R-3m", "property": "refractive index and optical absorption", "method": {"name": "r²SCAN+rVV10 by independent particles, moved to HSE06's gap, without excitons, local fields, phonons or spin–orbit coupling", "program": "dft", "known_error": "In our tests on 54 crystals with direct gaps over 1.2 eV, it missed the refractive index measured below the gap by 3% on average, while Abbe numbers were about a quarter too high, and absorption near the edge was often only half the measured."}, "notes": ["r²SCAN+rVV10 misplaces the f levels of La, so the transitions from or to them are unreliable.", "The onsets share the error of HSE06's gap. We have no test against measurement on compounds of Po or At, and in our tests on 56 of Tl, Pb or Bi, HSE06 without spin–orbit coupling missed the measured gap by 0.5 eV on average, and was usually too wide.", "Coordinates of k are in the reciprocal axes of the conventional cell.", "The remaining notes are on the crystal's structure and ground state.", "Nearly all the compounds of Po from which the hull is built are copies of like elements' compounds, so a missing competing phase is likelier than usual.", "Without spin–orbit coupling, the gap in r²SCAN+rVV10 of a compound of Pb, Bi or Po can be far wider than the real one, as it is in PbTe and Bi₂Te₃.", "With spin–orbit coupling a gap in r²SCAN+rVV10 is usually too narrow, so it needn't be nearer the real one than the gap without."], "caution": "Some of these results are doubtful; see the notes after them.", "values": {"refractive_index_at_long_wavelengths": 2.75, "electronic_permittivity": 7.57, "refractive_index_at_589_nm": 3.23, "refractive_index_at_589_nm_by_polarisation": {"across c": 3.33, "along c": 3.04}, "birefringence_at_long_wavelengths": 0.157, "birefringence_at_589_nm": 0.284, "abbe_number": null, "onset_of_direct_absorption_at_1_per_μm_eV": 2.61, "onset_above_band_gap_eV": 0.89, "onset_of_direct_absorption_at_10_per_μm_eV": 2.63, "direct_absorption_at_589_nm_per_μm": 0, "efficiency_of_an_ideal_solar_cell_0.5_μm_thick_by_direct_absorption_percent": 6.3}, "structure": {"cell": {"a": 4.707, "c": 22.719}, "sites": [["Na", "3a", 0, 0, 0], ["La", "3b", 0, 0, 0.5], ["Po", "6c", 0, 0, 0.2494]], "relaxed_in": "r²SCAN+rVV10", "starting_structure": "a guess, made by putting other elements into another crystal's structure, with its cell estimated from like compounds, by learned potentials and a fit to DFT's volumes"}, "ground_state": {"method": "r²SCAN+rVV10", "program": "dft", "energy_above_hull_meV_per_atom": 0, "magnetic_order": "none"}, "notes_on_the_results": {"notes": ["Every transition is moved up by 0.29 eV, which makes the least direct gap 2.61 eV, as in HSE06. The band gap in HSE06 is 1.72 eV, and without phonons nothing is absorbed between the two.", "The transition across r²SCAN+rVV10's least direct gap, at the zone-boundary point k = (0, 0.5, 1), is allowed: its Kane energy 2|p|²/m is 1.70 eV, as a mean over polarisations (0.87 across c and 3.4 along c). Another strong transition lies only 0.05 eV higher, and isn't counted.", "Up to 10 eV, the mean ε₂, smoothed by 0.1 eV, has peaks of 13 at 2.9 eV and 13 at 5.2 eV.", "The mean index rises by 0.9094 from 656 to 486 nm, for an Abbe number of 2.5, which doesn't count, since the crystal absorbs at or near those wavelengths.", "Sunlight (AM1.5G) offers 21.9 mA/cm² above the band gap of 1.72 eV, of which a film 500 nm thick on a mirror, with no reflection at its front, absorbs 4.9 by direct transitions. With only the radiative loss of a perfect absorber with that gap, a film's efficiency would be 6.3%. With so indirect a gap a real film also absorbs with a phonon's help, as silicon does, and could be far more efficient.", "Spin–orbit coupling, which is left out, narrows the least direct gap by 0.67 eV, and may move the onsets by as much. The absorption at 589 nm could then be much stronger. A solar cell's efficiency could be far from this one."]}, "run_times": {"this_property": ["HSE06 single point with band energies (4 atoms, 64 k-points, bands at 6 k-points): 17 s on 16 vCPUs (AMD EPYC).", "r²SCAN+rVV10 single point with independent-particle optics, 2 runs (4 atoms, 108 k-points): 8 s (1 k-point for the optics, 22 empty bands) and 1.9 min (38 empty bands, k·p interpolation between the k-points) on 4 vCPUs (AMD EPYC).", "Together these used 13 vCPU-minutes."]}}